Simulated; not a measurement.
{"formula": "ScRh6Ge4", "space_group": "P-6m2", "property": "relaxed structure and formation energy", "method": {"name": "r²SCAN", "program": "dft", "known_error": "On alloys and other crystals with few anions or none in our tests, it missed measured formation enthalpies by 0.05 eV per atom and volumes by 1.5% on average. Its competing phases and elements may have used any of our builds. Put on one zero, their energies agreed within 0.13 meV per atom in nine of ten, but about one magnetic run in fifty ended in another state."}, "notes": ["A learned potential took the relaxation's first steps, and DFT finished it. No distortion of lower symmetry was looked for, except any that an order of spins or orbitals brings, so the crystal may be unstable against one.", "The hull is built from a list of measured and predicted phases of these elements, in the same method. Most of those were relaxed by a learned potential and then loosely by DFT, which in a few left the potential's cell as it was.", "In our tests the cohesive energies of 22 transition metals missed by 0.4 eV per atom on average, and a compound carries its elements' errors in proportion.", "The states at the Fermi level are averaged over about 0.1 eV.", "A label such as Rh1 counts that element's sites, in the structure's order.", "The formation energy is relative to hcp Sc (ferromagnetic in r²SCAN, unlike the real metal; the moments lower that metal by about 40 meV per Sc atom), fcc Rh and diamond Ge.", "Our list of phases has no other structure of this formula, so none was compared."], "structure": {"cell": {"a": 7.16, "c": 3.732}, "sites": [["Sc", "1a", 0, 0, 0], ["Rh", "3j", 0.5337, 0.4663, 0], ["Rh", "3k", 0.1962, 0.8038, 0.5], ["Ge", "1c", "1/3", "2/3", 0], ["Ge", "3k", 0.8058, 0.1942, 0.5]], "relaxed_in": "r²SCAN", "before_relaxation": {"source": "a calculated one, made by putting other elements into a structure from the Materials Project or the Crystallography Open Database and relaxing it with the learned potential PET-OMat", "space_group": "P-6m2", "cell": {"a": 7.209, "c": 3.775}, "sites": [["Sc", "1a", 0, 0, 0], ["Rh", "3j", 0.5335, 0.4665, 0], ["Rh", "3k", 0.1963, 0.8037, 0.5], ["Ge", "1c", "1/3", "2/3", 0], ["Ge", "3k", 0.8055, 0.1945, 0.5]]}}, "values": {"formation_energy_eV_per_atom": -0.711, "energy_above_hull_meV_per_atom": 0, "cohesive_energy_eV_per_atom": 5.46, "band_gap_eV": 0.0, "states_at_fermi_level_per_eV_per_atom": 0.36, "unenhanced_sommerfeld_coefficient_mJ_per_K2_per_mol_of_atoms": 0.84, "density_g_per_cm3": 9.55, "volume_Å3_per_atom": 15.06, "magnetic_order": "none", "dimensions_of_bonding": 3, "is_polar": false, "nearest_neighbours_Å": {"Rh–Ge": 2.42, "Sc–Ge": 3.05}, "neighbours": {"Sc": "6 Ge at 3.05 Å and 6 Rh at 3.07 Å", "Rh1": "5 Ge (1 at 2.49 and 4 at 2.52 Å) and 6 Rh (2 at 2.85 and 4 at 2.89 Å)", "Rh2": "4 Ge (2 at 2.42 and 2 at 2.52 Å), 6 Rh (4 at 2.89 and 2 at 2.95 Å) and 2 Sc at 3.07 Å [distorted cuboctahedron]", "Ge1": "9 Rh (3 at 2.49 and 6 at 2.52 Å) [tricapped trigonal prism]", "Ge2": "6 Rh (2 at 2.42 and 4 at 2.52 Å), 2 Ge at 2.99 Å and 2 Sc at 3.05 Å"}, "shortest_distances_of_other_pairs_Å": {"Sc–Sc": 3.73}, "lowest_mixture_of_other_formulas": [{"formula": "ScRh4Ge2", "space_group": "Pnma", "share_of_atoms": 0.636, "formation_energy_eV_per_atom": -0.787, "structure_is_by_analogy": true}, {"formula": "RhGe", "space_group": "Pnma", "share_of_atoms": 0.364, "formation_energy_eV_per_atom": -0.558, "structure_is_from": "the Materials Project"}], "energy_above_that_mixture_meV_per_atom": -7}, "notes_on_the_results": {"notes": ["The relaxed crystal is itself among the listed phases, one from Alexandria.", "No lower state came from starting with parallel spins."]}, "run_times": {"relaxation_and_ground_state": ["The learned potential PET-MAD, first guess at the structure, which DFT may not use (11 atoms): 8 s on 4 vCPUs (AMD EPYC).", "r²SCAN single point, 5 runs (11 atoms): from 10 s (250 k-points, light settings) to 66 s (250 k-points, spin-polarised, light settings) on 4 vCPUs, summing to 2.1 min.", "r²SCAN relaxation (11 atoms, 270 k-points, 4 steps): 18 s on 4 vCPUs (AMD EPYC 9R45).", "r²SCAN single point with band energies (11 atoms, 396 k-points, bands at 132 k-points): 71 s on 4 vCPUs (AMD EPYC 7R43).", "Together these used 15 vCPU-minutes."]}}